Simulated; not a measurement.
{"material": "amorphous Sc₀.₈Zr₀.₂O₀.₉₇N₀.₄₂ on 4H-SiC", "family": "amorphous insulators on GaN and silicon carbide", "design": {"channel": "4H-SiC", "host": "Sc", "guest": "Zr", "share": 0.2, "nitrogen": 0.3}, "what": "one periodic stack of amorphous Sc₀.₈Zr₀.₂O₀.₉₇N₀.₄₂ and 4H-SiC(0001), with two interfaces", "formula": "Sc36Zr9C120H24N22O51Si120", "method": "Quenched from the melt with the learned potential PET-MAD, and partly relaxed in r²SCAN with the channel's inner planes held. The barriers use this stack's line-up, HSE06 edges for the channel, and dielectric-dependent PBE0 edges for the vibrating glass. The channel is two mirrored halves, whose backs are capped with hydrogen and face each other across a gap.", "check_against_measurements": {"summary": "Barriers for holes were compared with 18 photoemission values from three groups, mostly of simple oxides on GaN. A change of insulator within one group's values was 0.63 eV off, against 1.03 eV for predicting no change, but among the metal oxides alone it was hardly better than predicting no change. Barriers for electrons failed the same check (1.6 eV off, no better than no change), and oxynitrides, the interface's own dipole and the other properties are unchecked.", "properties": {"barrier for holes": {"bar": "missed, with an error in a change of 0.63 eV, where 0.5 was allowed and predicting no change gives 1.03", "least_change_taken_as_resolved": "0.65 eV"}}, "failed": {"barrier for electrons": "an error in a change of 1.63 eV, against a bar of 0.50 and 1.60 for predicting no change"}}, "known_limit": "Against 12 measured cases on GaN and SiC, ten of this method's conduction edges were within about 0.8 eV, as often high as low. MgO's was about 3 eV too low, and that of an oxide of Al and Ti 1.5 eV too high. So a change in the barrier for electrons between insulators was no better than predicting none.", "caveats": ["By our own rule, a cell is partly crystallised if its cations' strongest Bragg peak is over half a perfect crystal's. Glassy ones have 0.15 to 0.4 of it, and some lie between.", "The hybrid's gaps of these glasses can miss those of real films by about 2 eV either way. Silica's is 9.9 eV against a measured 8.9 (Afanas'ev and Stesmans, 2000), and MgO's barriers on GaN are 2.3 eV for holes and 0.1 for electrons, against a measured 1.2 and 2.8 (Supardan and colleagues, 2019)."], "quench_ps": 13.8, "partly_crystallised": false, "strongest_bragg_peak_of_the_cations": 0.27, "barriers_ev": {"electrons": -0.357, "holes": 1.226}, "r2scan_gap_at_one_k_point_ev": 1.754, "largest_force_left_ev_angstrom": 0.067, "structure_from_learned_potential": {"lattice_angstrom": [[9.228, 5.328, 0.0], [-9.228, 5.328, 0.0], [0.0, 0.0, 46.43]], "sites_fractional": [["Si", 0.0007, 0.5018, 0.5901], ["Si", 0.1682, 0.8344, 0.59], ["Si", 0.0023, 0.0023, 0.5908], ["Si", 0.167, 0.3326, 0.591], ["Si", 0.3342, 0.6658, 0.5906], ["Si", 0.3351, 0.1672, 0.5905], ["Si", 0.4997, 0.499, 0.591], ["Si", 0.6667, 0.8321, 0.5904], ["Si", 0.503, 0.0012, 0.5901], ["Si", 0.6682, 0.3327, 0.5911], ["Si", 0.8331, 0.6669, 0.5898], ["Si", 0.8355, 0.1665, 0.5905], ["C", 0.1678, 0.6681, 0.5767], ["C", 0.3351, 0.0004, 0.5771], ["C", 0.168, 0.167, 0.5771], ["C", 0.3329, 0.4987, 0.5768], ["C", 0.501, 0.8338, 0.5768], ["C", 0.501, 0.3328, 0.5769], ["C", 0.6669, 0.6661, 0.5767], ["C", 0.8349, 0.9992, 0.5772], ["C", 0.6684, 0.1666, 0.5767], ["C", 0.8336, 0.5007, 0.5768], ["C", 0.001, 0.8345, 0.5773], ["C", 0.0016, 0.3345, 0.5773], ["Si", 0.1668, 0.6669, 0.5361], ["Si", 0.3338, 0.0001, 0.5361], ["Si", 0.167, 0.167, 0.5362], ["Si", 0.333, 0.4995, 0.5363], ["Si", 0.5002, 0.8335, 0.5361], ["Si", 0.5001, 0.3332, 0.5363], ["Si", 0.6665, 0.6664, 0.5361], ["Si", 0.8335, 0.9997, 0.5363], ["Si", 0.6668, 0.1666, 0.5362], ["Si", 0.833, 0.5, 0.5361], ["Si", 0.0, 0.8335, 0.5362], ["Si", 0.0004, 0.3337, 0.5363], ["C", 0.1667, 0.5, 0.5226], ["C", 0.3333, 0.8333, 0.5226], ["C", 0.1667, 1.0, 0.5226], ["C", 0.3333, 0.3333, 0.5226], ["C", 0.5, 0.6667, 0.5226], ["C", 0.5, 0.1667, 0.5226], ["C", 0.6667, 0.5, 0.5226], ["C", 0.8333, 0.8333, 0.5226], ["C", 0.6667, 1.0, 0.5226], ["C", 0.8333, 0.3333, 0.5226], ["C", 0.0, 0.6667, 0.5226], ["C", 0.0, 0.1667, 0.5226], ["Si", 0.1667, 0.5, 0.4818], ["Si", 0.3333, 0.8333, 0.4818], ["Si", 0.1667, 1.0, 0.4818], ["Si", 0.3333, 0.3333, 0.4818], ["Si", 0.5, 0.6667, 0.4818], ["Si", 0.5, 0.1667, 0.4818], ["Si", 0.6667, 0.5, 0.4818], ["Si", 0.8333, 0.8333, 0.4818], ["Si", 0.6667, 1.0, 0.4818], ["Si", 0.8333, 0.3333, 0.4818], ["Si", 0.0, 0.6667, 0.4818], ["Si", 0.0, 0.1667, 0.4818], ["C", 0.1667, 0.6667, 0.4682], ["C", 0.3333, 0.0, 0.4682], ["C", 0.1667, 0.1667, 0.4682], ["C", 0.3333, 0.5, 0.4682], ["C", 0.5, 0.8333, 0.4682], ["C", 0.5, 0.3333, 0.4682], ["C", 0.6667, 0.6667, 0.4682], ["C", 0.8333, 0.0, 0.4682], ["C", 0.6667, 0.1667, 0.4682], ["C", 0.8333, 0.5, 0.4682], ["C", 0.0, 0.8333, 0.4682], ["C", 0.0, 0.3333, 0.4682], ["Si", 0.1667, 0.6667, 0.4275], ["Si", 0.3333, 0.0, 0.4275], ["Si", 0.1667, 0.1667, 0.4275], ["Si", 0.3333, 0.5, 0.4275], ["Si", 0.5, 0.8333, 0.4275], ["Si", 0.5, 0.3333, 0.4275], ["Si", 0.6667, 0.6667, 0.4275], ["Si", 0.8333, 0.0, 0.4275], ["Si", 0.6667, 0.1667, 0.4275], ["Si", 0.8333, 0.5, 0.4275], ["Si", 0.0, 0.8333, 0.4275], ["Si", 0.0, 0.3333, 0.4275], ["C", 1.0, 0.5, 0.4141], ["C", 0.1667, 0.8333, 0.4141], ["C", 0.0, 0.0, 0.4141], ["C", 0.1667, 0.3333, 0.4141], ["C", 0.3333, 0.6667, 0.4141], ["C", 0.3333, 0.1667, 0.4141], ["C", 0.5, 0.5, 0.4141], ["C", 0.6667, 0.8333, 0.4141], ["C", 0.5, 1.0, 0.4141], ["C", 0.6667, 0.3333, 0.4141], ["C", 0.8333, 0.6667, 0.4141], ["C", 0.8333, 0.1667, 0.4141], ["Si", 1.0, 0.5, 0.3733], ["Si", 0.1667, 0.8333, 0.3733], ["Si", 0.0, 0.0, 0.3733], ["Si", 0.1667, 0.3333, 0.3733], ["Si", 0.3333, 0.6667, 0.3733], ["Si", 0.3333, 0.1667, 0.3733], ["Si", 0.5, 0.5, 0.3733], ["Si", 0.6667, 0.8333, 0.3733], ["Si", 0.5, 1.0, 0.3733], ["Si", 0.6667, 0.3333, 0.3733], ["Si", 0.8333, 0.6667, 0.3733], ["Si", 0.8333, 0.1667, 0.3733], ["C", 0.1667, 0.6667, 0.3597], ["C", 0.3333, 0.0, 0.3597], ["C", 0.1667, 0.1667, 0.3597], ["C", 0.3333, 0.5, 0.3597], ["C", 0.5, 0.8333, 0.3597], ["C", 0.5, 0.3333, 0.3597], ["C", 0.6667, 0.6667, 0.3597], ["C", 0.8333, 0.0, 0.3597], ["C", 0.6667, 0.1667, 0.3597], ["C", 0.8333, 0.5, 0.3597], ["C", 0.0, 0.8333, 0.3597], ["C", 0.0, 0.3333, 0.3597], ["H", 0.1667, 0.6667, 0.3367], ["H", 0.3333, 0.0, 0.3367], ["H", 0.1667, 0.1667, 0.3367], ["H", 0.3333, 0.5, 0.3367], ["H", 0.5, 0.8333, 0.3367], ["H", 0.5, 0.3333, 0.3367], ["H", 0.6667, 0.6667, 0.3367], ["H", 0.8333, 0.0, 0.3367], ["H", 0.6667, 0.1667, 0.3367], ["H", 0.8333, 0.5, 0.3367], ["H", 0.0, 0.8333, 0.3367], ["H", 0.0, 0.3333, 0.3367], ["Si", 0.9996, 0.505, 0.9995], ["Si", 0.166, 0.8343, 0.9993], ["Si", 0.995, 0.0005, 0.9984], ["Si", 0.1626, 0.3362, 0.0001], ["Si", 0.3322, 0.6653, 0.9986], ["Si", 0.3305, 0.1715, 0.9996], ["Si", 0.4972, 0.5006, 0.9987], ["Si", 0.6673, 0.8347, 0.0021], ["Si", 0.4983, 0.0073, 0.0007], ["Si", 0.6668, 0.3377, 0.9987], ["Si", 0.8316, 0.671, 0.0007], ["Si", 0.8314, 0.168, 0.9992], ["C", 0.1676, 0.6691, 0.013], ["C", 0.3301, 0.0025, 0.0134], ["C", 0.1616, 0.167, 0.0128], ["C", 0.3325, 0.5012, 0.0135], ["C", 0.4986, 0.8365, 0.0126], ["C", 0.4996, 0.3358, 0.0128], ["C", 0.6638, 0.6662, 0.0138], ["C", 0.8327, 0.002, 0.0139], ["C", 0.6664, 0.1709, 0.013], ["C", 0.8328, 0.504, 0.0132], ["C", 0.0002, 0.8368, 0.0126], ["C", 0.9964, 0.3366, 0.0133], ["Si", 0.167, 0.6669, 0.0539], ["Si", 0.3325, 0.0004, 0.0541], ["Si", 0.1655, 0.1664, 0.0538], ["Si", 0.3333, 0.5002, 0.054], ["Si", 0.4993, 0.8337, 0.054], ["Si", 0.5, 0.3339, 0.0537], ["Si", 0.6658, 0.6659, 0.0544], ["Si", 0.8339, 0.0008, 0.0543], ["Si", 0.6669, 0.1677, 0.0539], ["Si", 0.8332, 0.5004, 0.054], ["Si", 0.0004, 0.8343, 0.0539], ["Si", 0.9993, 0.3341, 0.0539], ["C", 0.1667, 0.5, 0.0677], ["C", 0.3333, 0.8333, 0.0677], ["C", 0.1667, 1.0, 0.0677], ["C", 0.3333, 0.3333, 0.0677], ["C", 0.5, 0.6667, 0.0677], ["C", 0.5, 0.1667, 0.0677], ["C", 0.6667, 0.5, 0.0677], ["C", 0.8333, 0.8333, 0.0677], ["C", 0.6667, 1.0, 0.0677], ["C", 0.8333, 0.3333, 0.0677], ["C", 0.0, 0.6667, 0.0677], ["C", 0.0, 0.1667, 0.0677], ["Si", 0.1667, 0.5, 0.1085], ["Si", 0.3333, 0.8333, 0.1085], ["Si", 0.1667, 1.0, 0.1085], ["Si", 0.3333, 0.3333, 0.1085], ["Si", 0.5, 0.6667, 0.1085], ["Si", 0.5, 0.1667, 0.1085], ["Si", 0.6667, 0.5, 0.1085], ["Si", 0.8333, 0.8333, 0.1085], ["Si", 0.6667, 1.0, 0.1085], ["Si", 0.8333, 0.3333, 0.1085], ["Si", 0.0, 0.6667, 0.1085], ["Si", 0.0, 0.1667, 0.1085], ["C", 0.1667, 0.6667, 0.122], ["C", 0.3333, 0.0, 0.122], ["C", 0.1667, 0.1667, 0.122], ["C", 0.3333, 0.5, 0.122], ["C", 0.5, 0.8333, 0.122], ["C", 0.5, 0.3333, 0.122], ["C", 0.6667, 0.6667, 0.122], ["C", 0.8333, 0.0, 0.122], ["C", 0.6667, 0.1667, 0.122], ["C", 0.8333, 0.5, 0.122], ["C", 0.0, 0.8333, 0.122], ["C", 0.0, 0.3333, 0.122], ["Si", 0.1667, 0.6667, 0.1627], ["Si", 0.3333, 0.0, 0.1627], ["Si", 0.1667, 0.1667, 0.1627], ["Si", 0.3333, 0.5, 0.1627], ["Si", 0.5, 0.8333, 0.1627], ["Si", 0.5, 0.3333, 0.1627], ["Si", 0.6667, 0.6667, 0.1627], ["Si", 0.8333, 0.0, 0.1627], ["Si", 0.6667, 0.1667, 0.1627], ["Si", 0.8333, 0.5, 0.1627], ["Si", 0.0, 0.8333, 0.1627], ["Si", 0.0, 0.3333, 0.1627], ["C", 1.0, 0.5, 0.1761], ["C", 0.1667, 0.8333, 0.1761], ["C", 0.0, 0.0, 0.1761], ["C", 0.1667, 0.3333, 0.1761], ["C", 0.3333, 0.6667, 0.1761], ["C", 0.3333, 0.1667, 0.1761], ["C", 0.5, 0.5, 0.1761], ["C", 0.6667, 0.8333, 0.1761], ["C", 0.5, 1.0, 0.1761], ["C", 0.6667, 0.3333, 0.1761], ["C", 0.8333, 0.6667, 0.1761], ["C", 0.8333, 0.1667, 0.1761], ["Si", 1.0, 0.5, 0.2169], ["Si", 0.1667, 0.8333, 0.2169], ["Si", 0.0, 0.0, 0.2169], ["Si", 0.1667, 0.3333, 0.2169], ["Si", 0.3333, 0.6667, 0.2169], ["Si", 0.3333, 0.1667, 0.2169], ["Si", 0.5, 0.5, 0.2169], ["Si", 0.6667, 0.8333, 0.2169], ["Si", 0.5, 1.0, 0.2169], ["Si", 0.6667, 0.3333, 0.2169], ["Si", 0.8333, 0.6667, 0.2169], ["Si", 0.8333, 0.1667, 0.2169], ["C", 0.1667, 0.6667, 0.2305], ["C", 0.3333, 0.0, 0.2305], ["C", 0.1667, 0.1667, 0.2305], ["C", 0.3333, 0.5, 0.2305], ["C", 0.5, 0.8333, 0.2305], ["C", 0.5, 0.3333, 0.2305], ["C", 0.6667, 0.6667, 0.2305], ["C", 0.8333, 0.0, 0.2305], ["C", 0.6667, 0.1667, 0.2305], ["C", 0.8333, 0.5, 0.2305], ["C", 0.0, 0.8333, 0.2305], ["C", 0.0, 0.3333, 0.2305], ["H", 0.1667, 0.6667, 0.2535], ["H", 0.3333, 0.0, 0.2535], ["H", 0.1667, 0.1667, 0.2535], ["H", 0.3333, 0.5, 0.2535], ["H", 0.5, 0.8333, 0.2535], ["H", 0.5, 0.3333, 0.2535], ["H", 0.6667, 0.6667, 0.2535], ["H", 0.8333, 0.0, 0.2535], ["H", 0.6667, 0.1667, 0.2535], ["H", 0.8333, 0.5, 0.2535], ["H", 0.0, 0.8333, 0.2535], ["H", 0.0, 0.3333, 0.2535], ["O", 0.8022, 0.0892, 0.8454], ["Sc", 0.6996, 0.1733, 0.6509], ["Sc", 0.3283, 0.1843, 0.7068], ["Sc", 0.7795, 0.0379, 0.8859], ["N", 0.9943, 0.1642, 0.6954], ["O", 0.672, 0.9896, 0.734], ["O", 0.7145, 0.7282, 0.7894], ["O", 0.8665, 0.0975, 0.7837], ["O", 0.3217, 0.3183, 0.6762], ["O", 0.9738, 0.5424, 0.9063], ["Sc", 0.3274, 0.4931, 0.6505], ["Sc", 0.8291, 0.5172, 0.9425], ["Sc", 0.1002, 0.8581, 0.8144], ["N", 0.1558, 0.3378, 0.9636], ["N", 0.3319, 0.664, 0.6271], ["N", 0.6327, 0.8524, 0.9104], ["O", 0.6551, 0.9973, 0.6784], ["O", 0.8369, 0.1633, 0.6253], ["O", 0.6589, 0.8233, 0.6257], ["Sc", 0.9836, 0.5117, 0.7588], ["N", 0.1554, 0.0292, 0.786], ["O", 0.3443, 0.8582, 0.9158], ["O", 0.7439, 0.5503, 0.8441], ["O", 0.1416, 0.2964, 0.7883], ["O", 0.8292, 0.6809, 0.965], ["Sc", 0.512, 0.3384, 0.7652], ["O", 0.1126, 0.2333, 0.8464], ["O", 0.2325, 0.06, 0.8464], ["N", 0.4979, 0.1702, 0.684], ["N", 0.3368, 0.6613, 0.9611], ["N", 0.3639, 0.3479, 0.7384], ["Sc", 0.1399, 0.818, 0.7078], ["Zr", 0.3166, 0.4627, 0.9381], ["O", 0.4894, 0.5007, 0.9633], ["N", 0.4742, 0.6578, 0.7364], ["Sc", 0.5011, 0.8303, 0.6516], ["O", 0.1725, 0.2894, 0.9072], ["N", 0.2574, 0.5701, 0.9038], ["Sc", 0.0274, 0.0909, 0.7642], ["O", 0.1688, 0.8406, 0.6263], ["O", 0.9329, 0.9959, 0.9038], ["N", 0.4297, 0.6472, 0.7941], ["O", 0.4417, 0.3841, 0.8037], ["Zr", 0.9511, 0.2417, 0.8214], ["O", 0.3273, 0.1703, 0.9647], ["Sc", 0.8357, 0.502, 0.6523], ["Sc", 0.0027, 0.3575, 0.703], ["Sc", 0.8862, 0.629, 0.8773], ["O", 0.5177, 0.7058, 0.8486], ["O", 0.0628, 0.7808, 0.8583], ["Sc", 0.322, 0.6736, 0.7117], ["O", 0.1626, 0.5112, 0.7413], ["N", 0.8546, 0.3354, 0.7345], ["O", 0.9521, 0.6525, 0.7923], ["O", 0.5063, 0.0033, 0.6266], ["O", 0.181, 0.5192, 0.6809], ["O", 0.8353, 0.1598, 0.9645], ["Sc", 0.3677, 0.9741, 0.7698], ["Zr", 0.692, 0.3535, 0.7125], ["Sc", 0.7261, 0.1593, 0.7647], ["N", 0.9886, 0.4307, 0.846], ["Sc", 0.2632, 0.9247, 0.8744], ["Sc", 0.5296, 0.5287, 0.7129], ["N", 0.5333, 0.1734, 0.7453], ["Sc", 0.3359, 0.0043, 0.6544], ["Zr", 0.6082, 0.8147, 0.7657], ["N", 0.3366, 0.8338, 0.6775], ["O", 0.4935, 0.6567, 0.6771], ["O", 0.2408, 0.044, 0.9045], ["O", 0.1659, 0.323, 0.6269], ["N", 0.5471, 0.9547, 0.7875], ["Sc", 0.3183, 0.0138, 0.9419], ["Sc", 0.515, 0.8572, 0.946], ["O", 0.0134, 0.0077, 0.6266], ["Sc", 0.8664, 0.49, 0.8214], ["Sc", 0.1187, 0.1651, 0.6589], ["Sc", 0.9967, 0.8458, 0.6534], ["O", 0.836, 0.674, 0.6263], ["O", 0.4923, 0.0132, 0.9649], ["Sc", 0.8418, 0.7008, 0.7582], ["O", 0.0011, 0.5156, 0.6254], ["N", 0.1676, 0.0018, 0.6817], ["Sc", 0.6624, 0.6636, 0.6527], ["O", 0.0015, 0.5262, 0.9639], ["O", 0.0114, 0.6835, 0.6739], ["Zr", 0.056, 0.4147, 0.8866], ["N", 0.4991, 0.4979, 0.6276], ["O", 0.6811, 0.354, 0.9636], ["N", 0.6753, 0.5019, 0.7419], ["N", 0.6626, 0.4935, 0.6793], ["Sc", 0.1804, 0.6677, 0.9354], ["O", 0.8655, 0.8961, 0.741], ["O", 0.7925, 0.6573, 0.9111], ["Sc", 0.2427, 0.2076, 0.8159], ["Sc", 0.5055, 0.0045, 0.71], ["Zr", 0.4315, 0.8105, 0.8187], ["Sc", 0.4412, 0.7474, 0.8853], ["Sc", 0.5065, 0.3333, 0.651], ["O", 0.828, 0.8344, 0.6762], ["Sc", 0.5731, 0.599, 0.8203], ["O", 0.3359, 0.1609, 0.6262], ["O", 0.8944, 0.2305, 0.9048], ["O", 0.6698, 0.83, 0.9664], ["Zr", 0.3115, 0.481, 0.7655], ["Zr", 0.8138, 0.9756, 0.7027], ["O", 0.9907, 0.6749, 0.7352], ["Sc", 0.1334, 0.1231, 0.8822], ["O", 0.9732, 0.9907, 0.9622], ["O", 0.8458, 0.3394, 0.7933], ["N", 0.6742, 0.3313, 0.6278], ["O", 0.8333, 0.3447, 0.678], ["Sc", 0.1696, 0.6635, 0.6512], ["N", 0.3175, 0.8583, 0.7335], ["O", 0.4144, 0.8848, 0.8592], ["Sc", 0.9946, 0.1774, 0.9396], ["O", 0.2612, 0.8303, 0.8043], ["O", 0.1714, 0.834, 0.9633], ["Zr", 0.7994, 0.8251, 0.9332]]}, "structure_after_r2scan": {"lattice_angstrom": [[9.228, 5.328, 0.0], [-9.228, 5.328, 0.0], [0.0, 0.0, 46.43]], "sites_fractional": [["Si", 0.001, 0.5, 0.59], ["Si", 0.1684, 0.8326, 0.59], ["Si", 0.0027, 0.0007, 0.5908], ["Si", 0.167, 0.3307, 0.5909], ["Si", 0.3345, 0.6639, 0.5906], ["Si", 0.3348, 0.1653, 0.5905], ["Si", 0.5003, 0.4974, 0.591], ["Si", 0.6675, 0.8308, 0.5904], ["Si", 0.5035, 0.9994, 0.59], ["Si", 0.669, 0.3308, 0.5911], ["Si", 0.8337, 0.6656, 0.5897], ["Si", 0.8362, 0.1648, 0.5905], ["C", 0.1681, 0.6666, 0.5768], ["C", 0.3354, 0.999, 0.5772], ["C", 0.1682, 0.1656, 0.5771], ["C", 0.3333, 0.4971, 0.5769], ["C", 0.5015, 0.8325, 0.5769], ["C", 0.5013, 0.3311, 0.5771], ["C", 0.6675, 0.665, 0.5768], ["C", 0.8353, 0.9978, 0.5772], ["C", 0.6689, 0.1649, 0.5767], ["C", 0.8341, 0.4995, 0.5768], ["C", 0.0015, 0.8331, 0.5774], ["C", 0.0019, 0.3331, 0.5773], ["Si", 0.167, 0.6667, 0.5361], ["Si", 0.3339, 0.9998, 0.5361], ["Si", 0.167, 0.1667, 0.5362], ["Si", 0.3331, 0.4992, 0.5363], ["Si", 0.5003, 0.8332, 0.5362], ["Si", 0.5001, 0.3329, 0.5364], ["Si", 0.6666, 0.6661, 0.5361], ["Si", 0.8336, 0.9994, 0.5363], ["Si", 0.6669, 0.1663, 0.5361], ["Si", 0.833, 0.4997, 0.5361], ["Si", 0.0, 0.8332, 0.5362], ["Si", 0.0005, 0.3334, 0.5363], ["C", 0.1667, 0.5, 0.5226], ["C", 0.3333, 0.8333, 0.5226], ["C", 0.1667, 1.0, 0.5226], ["C", 0.3333, 0.3333, 0.5226], ["C", 0.5, 0.6667, 0.5226], ["C", 0.5, 0.1667, 0.5226], ["C", 0.6667, 0.5, 0.5226], ["C", 0.8333, 0.8333, 0.5226], ["C", 0.6667, 1.0, 0.5226], ["C", 0.8333, 0.3333, 0.5226], ["C", 0.0, 0.6667, 0.5226], ["C", 0.0, 0.1667, 0.5226], ["Si", 0.1667, 0.5, 0.4818], ["Si", 0.3333, 0.8333, 0.4818], ["Si", 0.1667, 1.0, 0.4818], ["Si", 0.3333, 0.3333, 0.4818], ["Si", 0.5, 0.6667, 0.4818], ["Si", 0.5, 0.1667, 0.4818], ["Si", 0.6667, 0.5, 0.4818], ["Si", 0.8333, 0.8333, 0.4818], ["Si", 0.6667, 1.0, 0.4818], ["Si", 0.8333, 0.3333, 0.4818], ["Si", 0.0, 0.6667, 0.4818], ["Si", 0.0, 0.1667, 0.4818], ["C", 0.1667, 0.6667, 0.4682], ["C", 0.3333, 0.0, 0.4682], ["C", 0.1667, 0.1667, 0.4682], ["C", 0.3333, 0.5, 0.4682], ["C", 0.5, 0.8333, 0.4682], ["C", 0.5, 0.3333, 0.4682], ["C", 0.6667, 0.6667, 0.4682], ["C", 0.8333, 0.0, 0.4682], ["C", 0.6667, 0.1667, 0.4682], ["C", 0.8333, 0.5, 0.4682], ["C", 0.0, 0.8333, 0.4682], ["C", 0.0, 0.3333, 0.4682], ["Si", 0.1667, 0.6667, 0.4275], ["Si", 0.3333, 0.0, 0.4275], ["Si", 0.1667, 0.1667, 0.4275], ["Si", 0.3333, 0.5, 0.4275], ["Si", 0.5, 0.8333, 0.4275], ["Si", 0.5, 0.3333, 0.4275], ["Si", 0.6667, 0.6667, 0.4275], ["Si", 0.8333, 0.0, 0.4275], ["Si", 0.6667, 0.1667, 0.4275], ["Si", 0.8333, 0.5, 0.4275], ["Si", 0.0, 0.8333, 0.4275], ["Si", 0.0, 0.3333, 0.4275], ["C", 1.0, 0.5, 0.4141], ["C", 0.1667, 0.8333, 0.4141], ["C", 0.0, 0.0, 0.4141], ["C", 0.1667, 0.3333, 0.4141], ["C", 0.3333, 0.6667, 0.4141], ["C", 0.3333, 0.1667, 0.4141], ["C", 0.5, 0.5, 0.4141], ["C", 0.6667, 0.8333, 0.4141], ["C", 0.5, 1.0, 0.4141], ["C", 0.6667, 0.3333, 0.4141], ["C", 0.8333, 0.6667, 0.4141], ["C", 0.8333, 0.1667, 0.4141], ["Si", 1.0, 0.5, 0.3733], ["Si", 0.1667, 0.8333, 0.3733], ["Si", 0.0, 0.0, 0.3733], ["Si", 0.1667, 0.3333, 0.3733], ["Si", 0.3333, 0.6667, 0.3733], ["Si", 0.3333, 0.1667, 0.3733], ["Si", 0.5, 0.5, 0.3733], ["Si", 0.6667, 0.8333, 0.3733], ["Si", 0.5, 1.0, 0.3733], ["Si", 0.6667, 0.3333, 0.3733], ["Si", 0.8333, 0.6667, 0.3733], ["Si", 0.8333, 0.1667, 0.3733], ["C", 0.1667, 0.6667, 0.3597], ["C", 0.3333, 0.0, 0.3597], ["C", 0.1667, 0.1667, 0.3597], ["C", 0.3333, 0.5, 0.3597], ["C", 0.5, 0.8333, 0.3597], ["C", 0.5, 0.3333, 0.3597], ["C", 0.6667, 0.6667, 0.3597], ["C", 0.8333, 0.0, 0.3597], ["C", 0.6667, 0.1667, 0.3597], ["C", 0.8333, 0.5, 0.3597], ["C", 0.0, 0.8333, 0.3597], ["C", 0.0, 0.3333, 0.3597], ["H", 0.1667, 0.6667, 0.3367], ["H", 0.3333, 0.0, 0.3367], ["H", 0.1667, 0.1667, 0.3367], ["H", 0.3333, 0.5, 0.3367], ["H", 0.5, 0.8333, 0.3367], ["H", 0.5, 0.3333, 0.3367], ["H", 0.6667, 0.6667, 0.3367], ["H", 0.8333, 0.0, 0.3367], ["H", 0.6667, 0.1667, 0.3367], ["H", 0.8333, 0.5, 0.3367], ["H", 0.0, 0.8333, 0.3367], ["H", 0.0, 0.3333, 0.3367], ["Si", 0.999, 0.5035, 0.9998], ["Si", 0.1658, 0.8328, 0.9994], ["Si", 0.9945, 0.9983, 0.9987], ["Si", 0.1619, 0.3342, 0.0002], ["Si", 0.3318, 0.6633, 0.9988], ["Si", 0.3304, 0.1691, 0.9995], ["Si", 0.4971, 0.4988, 0.9989], ["Si", 0.6673, 0.8331, 0.0021], ["Si", 0.4986, 0.0057, 0.0007], ["Si", 0.666, 0.3356, 0.9988], ["Si", 0.831, 0.6692, 0.0009], ["Si", 0.8312, 0.1663, 0.9994], ["C", 0.1672, 0.6677, 0.013], ["C", 0.3303, 0.0011, 0.0134], ["C", 0.1617, 0.1656, 0.0127], ["C", 0.332, 0.4993, 0.0135], ["C", 0.4986, 0.835, 0.0126], ["C", 0.499, 0.334, 0.0128], ["C", 0.6634, 0.6649, 0.0139], ["C", 0.8324, 0.0005, 0.014], ["C", 0.6662, 0.1693, 0.013], ["C", 0.8322, 0.5023, 0.0133], ["C", 1.0, 0.835, 0.0127], ["C", 0.9962, 0.3353, 0.0133], ["Si", 0.1669, 0.6666, 0.0539], ["Si", 0.3326, 0.0001, 0.0541], ["Si", 0.1654, 0.166, 0.0537], ["Si", 0.3331, 0.4998, 0.054], ["Si", 0.4993, 0.8334, 0.054], ["Si", 0.4999, 0.3335, 0.0537], ["Si", 0.6657, 0.6655, 0.0544], ["Si", 0.8337, 0.0004, 0.0543], ["Si", 0.6668, 0.1674, 0.0539], ["Si", 0.833, 0.5001, 0.0541], ["Si", 0.0004, 0.834, 0.0539], ["Si", 0.9991, 0.3338, 0.054], ["C", 0.1667, 0.5, 0.0677], ["C", 0.3333, 0.8333, 0.0677], ["C", 0.1667, 1.0, 0.0677], ["C", 0.3333, 0.3333, 0.0677], ["C", 0.5, 0.6667, 0.0677], ["C", 0.5, 0.1667, 0.0677], ["C", 0.6667, 0.5, 0.0677], ["C", 0.8333, 0.8333, 0.0677], ["C", 0.6667, 1.0, 0.0677], ["C", 0.8333, 0.3333, 0.0677], ["C", 0.0, 0.6667, 0.0677], ["C", 0.0, 0.1667, 0.0677], ["Si", 0.1667, 0.5, 0.1085], ["Si", 0.3333, 0.8333, 0.1085], ["Si", 0.1667, 1.0, 0.1085], ["Si", 0.3333, 0.3333, 0.1085], ["Si", 0.5, 0.6667, 0.1085], ["Si", 0.5, 0.1667, 0.1085], ["Si", 0.6667, 0.5, 0.1085], ["Si", 0.8333, 0.8333, 0.1085], ["Si", 0.6667, 1.0, 0.1085], ["Si", 0.8333, 0.3333, 0.1085], ["Si", 0.0, 0.6667, 0.1085], ["Si", 0.0, 0.1667, 0.1085], ["C", 0.1667, 0.6667, 0.122], ["C", 0.3333, 0.0, 0.122], ["C", 0.1667, 0.1667, 0.122], ["C", 0.3333, 0.5, 0.122], ["C", 0.5, 0.8333, 0.122], ["C", 0.5, 0.3333, 0.122], ["C", 0.6667, 0.6667, 0.122], ["C", 0.8333, 0.0, 0.122], ["C", 0.6667, 0.1667, 0.122], ["C", 0.8333, 0.5, 0.122], ["C", 0.0, 0.8333, 0.122], ["C", 0.0, 0.3333, 0.122], ["Si", 0.1667, 0.6667, 0.1627], ["Si", 0.3333, 0.0, 0.1627], ["Si", 0.1667, 0.1667, 0.1627], ["Si", 0.3333, 0.5, 0.1627], ["Si", 0.5, 0.8333, 0.1627], ["Si", 0.5, 0.3333, 0.1627], ["Si", 0.6667, 0.6667, 0.1627], ["Si", 0.8333, 0.0, 0.1627], ["Si", 0.6667, 0.1667, 0.1627], ["Si", 0.8333, 0.5, 0.1627], ["Si", 0.0, 0.8333, 0.1627], ["Si", 0.0, 0.3333, 0.1627], ["C", 1.0, 0.5, 0.1761], ["C", 0.1667, 0.8333, 0.1761], ["C", 0.0, 0.0, 0.1761], ["C", 0.1667, 0.3333, 0.1761], ["C", 0.3333, 0.6667, 0.1761], ["C", 0.3333, 0.1667, 0.1761], ["C", 0.5, 0.5, 0.1761], ["C", 0.6667, 0.8333, 0.1761], ["C", 0.5, 1.0, 0.1761], ["C", 0.6667, 0.3333, 0.1761], ["C", 0.8333, 0.6667, 0.1761], ["C", 0.8333, 0.1667, 0.1761], ["Si", 1.0, 0.5, 0.2169], ["Si", 0.1667, 0.8333, 0.2169], ["Si", 0.0, 0.0, 0.2169], ["Si", 0.1667, 0.3333, 0.2169], ["Si", 0.3333, 0.6667, 0.2169], ["Si", 0.3333, 0.1667, 0.2169], ["Si", 0.5, 0.5, 0.2169], ["Si", 0.6667, 0.8333, 0.2169], ["Si", 0.5, 1.0, 0.2169], ["Si", 0.6667, 0.3333, 0.2169], ["Si", 0.8333, 0.6667, 0.2169], ["Si", 0.8333, 0.1667, 0.2169], ["C", 0.1667, 0.6667, 0.2305], ["C", 0.3333, 0.0, 0.2305], ["C", 0.1667, 0.1667, 0.2305], ["C", 0.3333, 0.5, 0.2305], ["C", 0.5, 0.8333, 0.2305], ["C", 0.5, 0.3333, 0.2305], ["C", 0.6667, 0.6667, 0.2305], ["C", 0.8333, 0.0, 0.2305], ["C", 0.6667, 0.1667, 0.2305], ["C", 0.8333, 0.5, 0.2305], ["C", 0.0, 0.8333, 0.2305], ["C", 0.0, 0.3333, 0.2305], ["H", 0.1667, 0.6667, 0.2535], ["H", 0.3333, 0.0, 0.2535], ["H", 0.1667, 0.1667, 0.2535], ["H", 0.3333, 0.5, 0.2535], ["H", 0.5, 0.8333, 0.2535], ["H", 0.5, 0.3333, 0.2535], ["H", 0.6667, 0.6667, 0.2535], ["H", 0.8333, 0.0, 0.2535], ["H", 0.6667, 0.1667, 0.2535], ["H", 0.8333, 0.5, 0.2535], ["H", 0.0, 0.8333, 0.2535], ["H", 0.0, 0.3333, 0.2535], ["O", 0.8051, 0.077, 0.8448], ["Sc", 0.7016, 0.1697, 0.6507], ["Sc", 0.3302, 0.1794, 0.7063], ["Sc", 0.782, 0.0288, 0.8856], ["N", 0.9968, 0.1583, 0.6953], ["O", 0.6738, 0.983, 0.7341], ["O", 0.7189, 0.7183, 0.7897], ["O", 0.8672, 0.0871, 0.7835], ["O", 0.3245, 0.3151, 0.6762], ["O", 0.9705, 0.5324, 0.9063], ["Sc", 0.3281, 0.4893, 0.6506], ["Sc", 0.828, 0.5125, 0.9427], ["Sc", 0.1034, 0.8472, 0.8145], ["N", 0.1536, 0.3344, 0.9635], ["N", 0.3334, 0.6611, 0.6272], ["N", 0.6341, 0.8452, 0.9102], ["O", 0.6564, 0.9932, 0.6785], ["O", 0.8384, 0.1606, 0.6253], ["O", 0.66, 0.8206, 0.6257], ["Sc", 0.9876, 0.5053, 0.7588], ["N", 0.1554, 0.0167, 0.7852], ["O", 0.3456, 0.8521, 0.9158], ["O", 0.7451, 0.5379, 0.8441], ["O", 0.1447, 0.285, 0.7877], ["O", 0.8286, 0.6768, 0.9652], ["Sc", 0.5165, 0.3307, 0.7654], ["O", 0.1131, 0.2158, 0.8453], ["O", 0.2334, 0.0443, 0.8451], ["N", 0.5013, 0.1669, 0.6836], ["N", 0.3368, 0.6576, 0.9613], ["N", 0.3692, 0.3416, 0.7386], ["Sc", 0.1443, 0.811, 0.7071], ["Zr", 0.3158, 0.4569, 0.9385], ["O", 0.4895, 0.4982, 0.9634], ["N", 0.4805, 0.6513, 0.7367], ["Sc", 0.5031, 0.8268, 0.6514], ["O", 0.1734, 0.2832, 0.9071], ["N", 0.2565, 0.5638, 0.9043], ["Sc", 0.0275, 0.0807, 0.7639], ["O", 0.1693, 0.8369, 0.6264], ["O", 0.9354, 0.9884, 0.9037], ["N", 0.4354, 0.6371, 0.794], ["O", 0.4469, 0.3714, 0.804], ["Zr", 0.9546, 0.2304, 0.8211], ["O", 0.3262, 0.1646, 0.9646], ["Sc", 0.8377, 0.4988, 0.6521], ["Sc", 0.0044, 0.3521, 0.7025], ["Sc", 0.8847, 0.6193, 0.8775], ["O", 0.5176, 0.6924, 0.8489], ["O", 0.0624, 0.7673, 0.8581], ["Sc", 0.3272, 0.6668, 0.7117], ["O", 0.167, 0.5042, 0.7415], ["N", 0.8565, 0.3285, 0.7344], ["O", 0.9557, 0.6435, 0.7923], ["O", 0.5072, 0.0001, 0.6266], ["O", 0.1826, 0.5155, 0.6809], ["O", 0.8358, 0.1579, 0.9646], ["Sc", 0.3706, 0.9623, 0.7697], ["Zr", 0.6958, 0.3484, 0.7122], ["Sc", 0.7285, 0.1518, 0.7648], ["N", 0.9912, 0.4195, 0.8458], ["Sc", 0.2637, 0.9148, 0.874], ["Sc", 0.532, 0.5215, 0.7129], ["N", 0.5359, 0.1654, 0.7453], ["Sc", 0.3375, 0.0003, 0.6536], ["Zr", 0.6146, 0.8079, 0.7659], ["N", 0.3365, 0.8294, 0.6778], ["O", 0.494, 0.6533, 0.6773], ["O", 0.2478, 0.0412, 0.9036], ["O", 0.1672, 0.3212, 0.6268], ["N", 0.5508, 0.9464, 0.7878], ["Sc", 0.3208, 0.0103, 0.9418], ["Sc", 0.5145, 0.8528, 0.9457], ["O", 0.0147, 0.0042, 0.6266], ["Sc", 0.87, 0.4804, 0.8214], ["Sc", 0.1213, 0.1623, 0.6583], ["Sc", 0.9968, 0.8416, 0.6532], ["O", 0.8366, 0.6709, 0.6263], ["O", 0.4922, 0.009, 0.9649], ["Sc", 0.8459, 0.6931, 0.7582], ["O", 0.0018, 0.5125, 0.6253], ["N", 0.1701, 0.9975, 0.6818], ["Sc", 0.6635, 0.6607, 0.6526], ["O", 0.0009, 0.5248, 0.9642], ["O", 0.0126, 0.6796, 0.6737], ["Zr", 0.0552, 0.4082, 0.8871], ["N", 0.5003, 0.4955, 0.6278], ["O", 0.6795, 0.3504, 0.9637], ["N", 0.6785, 0.4943, 0.742], ["N", 0.6651, 0.4902, 0.6794], ["Sc", 0.1801, 0.663, 0.9361], ["O", 0.8644, 0.8869, 0.7412], ["O", 0.796, 0.6532, 0.9114], ["Sc", 0.2451, 0.1941, 0.8154], ["Sc", 0.5077, 0.999, 0.7097], ["Zr", 0.434, 0.8, 0.8187], ["Sc", 0.4414, 0.7381, 0.8852], ["Sc", 0.5077, 0.3301, 0.6506], ["O", 0.8289, 0.8295, 0.6764], ["Sc", 0.5758, 0.5881, 0.8204], ["O", 0.3347, 0.158, 0.6264], ["O", 0.8936, 0.2214, 0.9045], ["O", 0.6697, 0.8276, 0.9664], ["Zr", 0.3142, 0.4719, 0.7654], ["Zr", 0.8145, 0.9702, 0.7027], ["O", 0.9963, 0.6684, 0.7353], ["Sc", 0.1351, 0.1166, 0.8826], ["O", 0.9728, 0.9875, 0.9624], ["O", 0.8484, 0.3305, 0.7932], ["N", 0.6749, 0.3277, 0.6278], ["O", 0.8365, 0.342, 0.6778], ["Sc", 0.1699, 0.6586, 0.651], ["N", 0.3228, 0.8483, 0.7335], ["O", 0.4159, 0.8756, 0.8589], ["Sc", 0.9925, 0.1718, 0.9399], ["O", 0.2638, 0.8187, 0.804], ["O", 0.1727, 0.8319, 0.9633], ["Zr", 0.8008, 0.8193, 0.934]]}, "definitions": "The barrier for holes is the channel's valence edge less the insulator's, and that for electrons is the insulator's conduction edge less the channel's. By our own rule, the glass's valence edge passes over one filled level for every 20 anions, which in oxides usually puts it 0.2 to 0.7 eV under the highest, and with nitrogen can put it further. Its conduction edge passes over up to as many empty levels that are spread over fewer than ten atoms.", "run_times": ["r²SCAN and HSE06 on the channel's crystal (8 atoms): 8 s on 16 vCPUs (Intel Xeon).", "melt, quench and vibrations of the glass with PET-MAD, 6 runs (108 atoms): 1,032 to 2,112 s each on 4 vCPUs (AMD EPYC, Intel Xeon).", "r²SCAN relaxation of the glass in the DFT code, 6 runs (108 atoms): 153 to 685 s each on 16 vCPUs (Intel Xeon).", "levels of the glass in the DFT code, once with HSE06 and twice with dielectric-dependent PBE0, 6 runs (108 atoms): 438 to 894 s each on 16 vCPUs (Intel Xeon).", "melt and quench of the insulator on the channel with PET-MAD, 10 runs (286 atoms): 1,206 to 2,056 s each on 16 vCPUs (AMD EPYC, Intel Xeon).", "r²SCAN relaxation of the stack in the DFT code, 10 runs (382 atoms): 222 to 568 s each on 16 vCPUs (Intel Xeon)."]}